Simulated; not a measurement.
{"formula": "Mg5Te4S", "space_group": "I-4m2", "property": "second-order optical susceptibility", "method": {"name": "r²SCAN perturbation theory to third order, for the electrons at low frequency with the ions held, on the structure from r²SCAN+rVV10", "program": "The DFT code, with our own scripts for the figures over directions", "known_error": "In our tests on 17 crystals with gaps over 1.5 eV in r²SCAN, a main entry was typically 15% from the one measured with infrared light and at worst 3 times it, in NaNO₂, and small entries were far rougher."}, "notes": ["The response has local fields but no excitons, and keeps r²SCAN's own gap, which is about 2.8 eV on its k-mesh, though a mesh can miss the band edges.", "d is half of χ⁽²⁾, in Voigt's notation with x, y and z along a, b and c. Symmetry, and Kleinman's at low frequency, gives the entries that aren't listed, and all change sign in the inverted crystal.", "A powder's d is Kurtz and Perry's root mean square over orientations, which ignores phase matching. The largest d is a size, without its sign.", "Miller's ratio is the powder's d over the cube of the mean linear susceptibility.", "The values leave out spin–orbit coupling.", "The remaining notes are on the crystal's structure and ground state.", "The gap in r²SCAN+rVV10 is typically 20 to 30% too narrow, by our tests.", "With spin–orbit coupling a gap in r²SCAN+rVV10 is usually too narrow, so it needn't be nearer the real one than the gap without."], "structure": {"cell": {"a": 4.467, "c": 30.93}, "sites": [["Mg", "2a", 0, 0, 0], ["Mg", "4e", 0, 0, 0.2126], ["Mg", "4e", 0, 0, 0.3932], ["Te", "4f", 0, 0.5, 0.0534], ["Te", "4f", 0, 0.5, 0.6599], ["S", "2c", 0, 0.5, 0.25]], "relaxed_in": "r²SCAN+rVV10", "starting_structure": "a calculated one, made by putting other elements into a structure from the Materials Project or the Crystallography Open Database and relaxing it with the learned potential PET-OMat"}, "values": {"powder_d_pm_per_V": 6.3, "largest_d_with_pump_and_harmonic_polarised_alike_pm_per_V": 8.61, "light_polarised_for_that_d": "at θ = 55° from z and φ = 0° from x", "d_pm_per_V": {"d31": -7.46}, "refractive_indices_for_light_polarised": {"across c": 2.194, "along c": 2.208}, "miller_ratio_pm_per_V": 0.112}, "ground_state": {"method": "r²SCAN+rVV10", "program": "dft", "energy_above_hull_meV_per_atom": 38, "magnetic_order": "none"}, "run_times": {"this_property": ["r²SCAN DFPT Raman tensors and χ⁽²⁾ with their ground state (10 atoms, 25 k-points, 200-point k-mesh for the density and further k-points of its own for the field's response): 2.7 min on 16 vCPUs (AMD EPYC)."]}}